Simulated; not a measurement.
{"formula": "YPdCuSn", "space_group": "F-43m", "property": "optical response and colour of a metal", "method": {"name": "r²SCAN", "program": "dft", "known_error": "In our tests on 21 metals, its reflectance near 633 nm missed the measured one by 4 percentage points in the median, but by 19 to 28 in copper, TiN and AuAl₂, and in an earlier test by 38 in VN."}, "notes": ["The spectrum is that of independent particles, without local fields or spin–orbit coupling. The free electrons' damping isn't calculated, but taken as 0.1 eV. The transitions between bands are smeared by 0.1 eV, and their lifetimes, which would smooth peaks and dips, are left out.", "A reflectance is a flat surface's at normal incidence, and the colour is that of its mirror reflection in daylight. They and ε are means over polarisations. The film is free-standing and has that mean ε, and the sunlight is AM1.5G. The sphere is far smaller than the wavelength, and a value for a range is a mean over photon energy.", "r²SCAN puts the filled d bands of Cu too high, so any transitions from them begin too low, in a true metal by some tenths of an eV.", "The lowest plasmon is taken as the first energy at which ε₁ rises through zero with an ε₂ under 2, or under 5 if that zero is sharp. The strongest peak of energy loss can lie far higher. Over 8 eV ε₁ often grazes zero, so the plasmon can be many eV wide, and another zero could have counted. Its energy hasn't been tested against measurement."], "values": {"unscreened_plasma_energy_of_free_electrons_eV": 4.56, "lowest_plasmon_eV": 13.41, "interband_onset_eV": null, "reflectance_percent": {"450 nm": 38, "550 nm": 62, "633 nm": 64, "650 nm": 63}, "permittivity_at_633_nm": {"ε1": -8.7, "ε2": 26}, "interband_ε2": {"0.5 eV": 22, "0.75 eV": 13, "1 eV": 11, "1.25 eV": 23, "1.5 eV": 35, "2 eV": 23, "3 eV": 8.8, "5 eV": 9.6}, "plasmonic_quality_−ε1/ε2_at_633_nm": 0.34, "colour_CIELAB": {"L*": 82, "a*": -2, "b*": 21, "C*": 22}, "sunlight_absorbed_by_an_opaque_piece_percent": 44, "daylight_through_a_10_nm_film_percent": 30, "absorption_of_a_small_sphere_in_water_um2_per_um3": {"400 to 700 nm": 21, "700 to 1350 nm": 4.4}, "mean_interband_ε2_from_800_to_2500_nm": 19}, "structure": {"cell": {"a": 6.683}, "sites": [["Y", "4a", 0, 0, 0], ["Pd", "4c", 0.25, 0.25, 0.25], ["Cu", "4d", 0.75, 0.75, 0.75], ["Sn", "4b", 0.5, 0.5, 0.5]], "relaxed_in": "r²SCAN", "starting_structure": "a calculated one from the Open Quantum Materials Database"}, "ground_state": {"method": "r²SCAN", "program": "dft", "energy_above_hull_meV_per_atom": 105, "magnetic_order": "none"}, "notes_on_the_results": {"notes": ["The mean ε₁ first rises through zero at 0.93 eV, but with an ε₂ of 13 that is too damped to count as a plasmon. The lowest zero that is sharp, or has little loss, is the plasmon at 13.41 eV.", "Up to 8 eV, the mean ε₂ of the transitions between bands has local peaks of 35 at 1.5 eV and 13 at 4.5 eV. It is already over 1 at 0.3 eV, the lowest energy that is looked at, so no onset is given. A clear window, in which it stays under 1 just above the plasmon, is looked for only where the plasmon lies under 5 eV.", "Between 0.5 and 5 eV, a small sphere of it in water absorbs with its most prominent peak at 2.56 eV, where its cross-section for each volume is 32 μm² per μm³ and ε is −1.9 + 8.2i. By 5 eV that cross-section has risen further, to 51. The sphere's plasmon needs ε₁ near −3.5 and a small ε₂."]}, "run_times": {"this_property": ["r²SCAN single point with independent-particle optics (4 atoms, 9×9×9 k-mesh, 65 bands, k·p interpolation between the k-points): 22 s on 4 vCPUs (AMD EPYC)."]}}